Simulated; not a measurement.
{"formula": "Fe2SiO4", "space_group": "Pmc2_1", "property": "relaxed structure and ground state", "method": {"name": "optB88-vdW", "program": "VASP 6.6.1", "in_general": "The crystal is relaxed with density functional theory in VASP, a plane-wave PAW code, using optB88-vdW, a nonlocal van der Waals functional, with spin. DFT starts from a learned potential's guess (PET-MAD or PET-OMat) where that lies near the starting structure, and from the starting structure too where the guess goes far. A few collinear magnetic orders are tried wherever a moment survives, and the relaxation keeps the starting symmetry unless such an order lowers it. All this is at 0 K, for perfectly ordered crystals, without zero-point energy, spin–orbit coupling or a Hubbard U. VASP gives the energies, forces and stresses, and our own optimiser moves the atoms and the cell, with the stress corrected for the finite cutoff.", "caveats": ["This functional's exchange is a GGA's, which makes a magnetic insulator's gap far too narrow, or closes it. In our test rev-vdW-DF2 gave NiCl₂ 1.0 eV, where HSE06 gave 4.2.", "The ground state's runs didn't search the filling of the open d or f shell, so a state of lower energy, perhaps with a gap, may have been missed."]}, "notes": ["This functional's exchange is a GGA's, which makes a magnetic insulator's gap far too narrow, or closes it. In our test rev-vdW-DF2 gave NiCl₂ 1.0 eV, where HSE06 gave 4.2."], "values": {"volume_Å3_per_atom": 10.81, "density_g_per_cm3": 4.47, "formation_energy_eV_per_atom": -1.855, "band_gap_eV": 0.0, "magnetic_order": "antiferromagnetic", "net_spin_moment_μB_per_formula_unit": 0.0, "largest_atomic_spin_moment_μB": 3.34}, "structure": {"cell": {"a": 5.897, "b": 4.943, "c": 10.383}, "sites": [["Fe", "2a", 0, 0.2284, 0], ["Fe", "2b", 0.5, 0.2696, 0.4479], ["Fe", "4c", 0.2221, 0.2421, 0.7187], ["Si", "2a", 0, 0.3266, 0.3226], ["Si", "2b", 0.5, 0.1808, 0.1314], ["O", "2a", 0, 0.0012, 0.8263], ["O", "2a", 0, 0.4369, 0.1711], ["O", "2b", 0.5, 0.0422, 0.2771], ["O", "2b", 0.5, 0.4888, 0.6307], ["O", "4c", 0.2202, 0.4782, 0.3892], ["O", "4c", 0.2806, 0.0286, 0.0603]], "relaxed_in": "optB88-vdW", "starting_structure": "a measured one from the Crystallography Open Database", "before_relaxation": {"space_group": "Pnma", "cell": {"a": 10.471, "b": 6.086, "c": 4.818}, "sites": [["Fe", "4a", 0, 0, 0], ["Fe", "4c", 0.22, 0.25, 0.4853], ["Si", "4c", 0.4025, 0.25, 0.9292], ["O", "4c", 0.0471, 0.25, 0.7076], ["O", "4c", 0.4072, 0.25, 0.2687], ["O", "8d", 0.1637, 0.5383, 0.2884]]}}, "measured": ["Measured at 293 K, in space group Pnma: a = 10.471 Å, b = 6.086 Å and c = 4.818 Å (Smyth, American Mineralogist 60, 1092, 1975; COD 9000469). The relaxed volume is 1.4% smaller. The relaxed crystal is less symmetric than the measured one: its cell's shape differs by strains of up to 3.0%, and its atoms are displaced by up to 0.18 Å."], "notes_on_the_results": {"notes": ["Relaxed Fe₂SiO₄: space group Pmc2_1, 28 atoms in the primitive cell, 10.81 Å³ per atom, 4.47 g/cm³", "The crystal began in space group Pnma with 28 atoms in the primitive cell, and lost some of that symmetry.", "Neighbours: Fe1 has 6 O at 2.03 to 2.26 Å [FeO₆ octahedron, uneven bonds, angles 70 to 110°]. Fe2 has 6 O at 2.04 to 2.28 Å [FeO₆ octahedron, uneven bonds, angles 69 to 108°]. Fe3 has 6 O at 2.09 to 2.25 Å and 1 Fe at 2.62 Å [FeO₆ octahedron, angles 72 to 113°]. Si1 and Si2 have 4 O at 1.62 to 1.67 Å [SiO₄ tetrahedron, angles 102 to 117°]. O1, O2, O3, O4, O5 and O6 have 1 Si at 1.62 to 1.67 Å and 3 Fe at 2.03 to 2.28 Å. The shortest Fe–Si distance is 2.72 Å and Si–Si 3.63 Å.", "Formation energy: −1.855 eV per atom, from ferromagnetic bcc Fe (space group Im-3m), Si (space group Fd-3m) and O₂ molecules.", "Magnetism: antiferromagnetic, with no net moment. Spins are parallel out to 3.28 Å, and opposed in all of the Fe1–Fe3 pairs at 3.50 Å and in all at 3.70 Å. The spins form alternating (010) layers, 2.5 Å apart. The moments within atomic spheres, whose radii are about 0.4 of each atom's shortest bond and so grow with it, are Fe3 ±3.25, Fe1 ±3.34, Fe2 ±3.34, O2 ±0.04, O1 ±0.12, O4 ±0.10 μB.", "This is the lowest state found from 31 collinear starts. On the structure to which parallel spins first relaxed, rougher runs with fewer k-points give the states these energies in meV per Fe, by the share of Fe–Fe pairs that are opposed: this order (none at 3.01 Å, none at 3.28 Å, all at 3.61 Å, none at 5.74 Å, all at 5.75 Å and none at 5.80 Å), −36; none at 3.01 Å, half at 3.28 Å, half at 3.61 Å, none at 5.74 Å, all at 5.75 Å and half at 5.80 Å, −24; none at 3.01 Å, half at 3.28 Å, half at 3.61 Å, none at 5.74 Å, none at 5.75 Å and half at 5.80 Å, −24; none at 3.01 Å, 1/4 at 3.28 Å, 3/4 at 3.61 Å, none at 5.74 Å, all at 5.75 Å and 1/4 at 5.80 Å, −22; parallel, 0; all at 3.01 Å, half at 3.28 Å, half at 3.61 Å, all at 5.74 Å, none at 5.75 Å and half at 5.80 Å, +2.2. With each relaxed and with the full k-points, this state lies 39 meV per Fe below parallel spins. The list leaves out further states, from −18.1 up.", "Parallel spins gain 17.0 meV per Fe by a distortion that changes the crystal's symmetry, to which an opposed order led, and the comparison allows for that.", "Band gap (optB88-vdW): none, or under 0.05 eV, as the valence and conduction bands touch or nearly do. They are at most 0.04 eV apart, and the search goes no further. The density of states at the Fermi level, averaged over about 0.1 eV, is 0.32 per eV per atom."]}, "run_times": {"this_calculation": ["The learned potential PET-OMat, first guess at the structure, which DFT may not use (28 atoms): 15 s on 4 vCPUs (AMD EPYC).", "VASP, optB88-vdW single point, 42 runs: from 1.7 min (28 atoms, 48 k-points, light settings) to 19 min (28 atoms, 150 k-points, spin-polarised) on 32 vCPUs, summing to 5.4 h.", "The learned potential PET-OMat, finite-difference Hessian to precondition DFT's relaxation, 6 runs (28 atoms): 5 to 19 s each on 4 vCPUs (AMD EPYC), summing to 65 s.", "VASP, optB88-vdW relaxation, 6 runs (28 atoms, spin-polarised): from 23 min (90 k-points, 4 steps) to 4.7 h (90 k-points, 21 steps) on 32 vCPUs, summing to 9.0 h.", "VASP, optB88-vdW single point with band energies (28 atoms, 150 k-points, bands at 149 k-points, spin-polarised): 43 min on 32 vCPUs (AMD EPYC).", "Together these used 483 vCPU-hours."]}}